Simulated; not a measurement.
{"formula": "BaScSn", "space_group": "P4/nmm", "property": "magnetic moments under pressure", "method": {"name": "r²SCAN, from cells of slightly less and more volume with the shape and atoms relaxed, at 0 K", "program": "dft", "known_error": "In our tests of r²SCAN on three strongly magnetic metals, the net moment's fall with pressure was within 12% of the measured one in two of them, but three times too small in YFe₂, and in 29 crystals whose d ln m/d ln V was 1 or more, another meta-GGA found no magnetic order in half, and typically differed by a factor of two in the rest."}, "notes": ["The values leave out spin–orbit coupling.", "The remaining notes are on the crystal's structure and ground state.", "r²SCAN can give a metal moments that are too large, or that the real one lacks, and can choose the wrong order."], "values": {"log_moment_slope_with_log_volume": 0.4, "hydrostatic_bulk_modulus_GPa": 31.8}, "structure": {"origin_choice": 2, "cell": {"a": 4.856, "c": 8.777}, "sites": [["Ba", "2c", 0.25, 0.25, 0.3446], ["Sc", "2a", 0.75, 0.25, 0], ["Sn", "2c", 0.25, 0.25, 0.7903]], "relaxed_in": "r²SCAN", "starting_structure": "a calculated one from the Alexandria database"}, "ground_state": {"method": "r²SCAN", "program": "dft", "energy_above_hull_meV_per_atom": 17, "magnetic_order": "antiferromagnetic"}, "notes_on_the_results": {"notes": ["With 2% less and more volume (steps of 0.02 in ln V), and the shape and atoms relaxed, in the same magnetic order, the pressure changes by +0.68 and −0.60 GPa, which is a bulk modulus of 31.8 GPa. Each 1% of volume changes a by 0.26% and c by 0.49%.", "The integral of the spin density's size, which is 0.38 μB per atom, changes by −0.92% when squeezed and by +0.70% when stretched, so d ln m/d ln V is 0.40."]}, "run_times": {"this_property": ["r²SCAN relaxation in a fixed cell, 5 runs (12 atoms, 196 k-points, spin-polarised): from 15 s (1 step) to 25 s (4 steps) on 16 vCPUs (AMD EPYC), summing to 1.7 min."]}}